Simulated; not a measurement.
{"formula": "TlBiS2", "space_group": "R-3m", "property": "relaxed structure and formation energy", "method": {"name": "r²SCAN+rVV10", "program": "dft", "known_error": "On compounds with a large volume per atom in our tests, it missed measured formation enthalpies by 0.06 eV per atom and volumes by 1.7% on average. Its competing phases and elements may have used any of our builds. Put on one zero, their energies agreed within 0.13 meV per atom in nine of ten, but about one magnetic run in fifty ended in another state."}, "notes": ["A learned potential took the relaxation's first steps, and DFT finished it. No distortion of lower symmetry was looked for, except any that an order of spins or orbitals brings, so the crystal may be unstable against one.", "The values with spin–orbit coupling rest on a further run, with no atom moved. All the others leave it out. In our tests on four compounds of Pb, formation energies lay 0.12 eV per atom below measured enthalpies on average without the coupling, and 0.03 below with it.", "The hull is built from a list of measured and predicted phases of these elements, in the same method. Most of those were relaxed by a learned potential and then loosely by DFT, which in a few left the potential's cell as it was.", "Without spin–orbit coupling, which lowers free atoms of Tl, Pb, Bi and Po, the cohesive energy is too high.", "The formation energy is relative to hcp Tl, rhombohedral Bi and orthorhombic S₈.", "Its two gaps alone don't show whether spin–orbit coupling has inverted the bands.", "Without spin–orbit coupling, the gap in r²SCAN+rVV10 of a compound of Pb, Bi or Po can be far wider than the real one, as it is in PbTe and Bi₂Te₃.", "With spin–orbit coupling a gap in r²SCAN+rVV10 is usually too narrow, unless the bands are inverted, so it needn't be nearer the real one than the gap without."], "caution": "Some of these results are doubtful; see the notes after them.", "values": {"formation_energy_eV_per_atom": -0.502, "energy_above_hull_meV_per_atom": 0, "cohesive_energy_eV_per_atom": 3.26, "band_gap_eV": 0.6, "gap_is_direct": true, "least_direct_gap_eV": 0.6, "density_g_per_cm3": 7.41, "volume_Å3_per_atom": 26.75, "magnetic_order": "none", "formation_energy_with_spin_orbit_eV_per_atom": -0.383, "band_gap_with_spin_orbit_eV": 0.08, "least_direct_gap_with_spin_orbit_eV": 0.08, "dimensions_of_bonding": 3, "is_polar": false, "nearest_neighbours_Å": {"Bi–S": 2.84, "Tl–S": 3.17}, "neighbours": {"Tl": "6 S at 3.17 Å [TlS₆ octahedron, angles 80 to 100°]", "Bi": "6 S at 2.84 Å [BiS₆ octahedron]", "S": "3 Bi at 2.84 Å and 3 Tl at 3.17 Å"}, "lowest_mixture_of_other_formulas": [{"formula": "Tl4Bi2S5", "space_group": "Pnma", "share_of_atoms": 0.589, "formation_energy_eV_per_atom": -0.49, "structure_is_from": "the Materials Project"}, {"formula": "Tl2Bi8S13", "space_group": "C2/m", "share_of_atoms": 0.411, "formation_energy_eV_per_atom": -0.467, "structure_is_by_analogy": true}], "energy_above_that_mixture_meV_per_atom": -21}, "measured": ["Measured at 295 K: a = 4.104 Å and c = 21.872 Å (Teske and Bensch, Acta Crystallographica E, 2006; COD 2209681). The relaxed volume is 0.6% larger. In the measured cell, the relaxed fractional coordinates put every atom within 0.01 Å of its measured place.", "The measured topological class is trivial, by angle-resolved photoemission (quoted by Segawa, Science and Technology of Advanced Materials, 2015).", "The measured bulk modulus is 37.6 GPa (quoted by Raeisdanaei et al., arXiv:2612.07942, 2026).", "The measured melting point is 1013 K (quoted by Segawa, Science and Technology of Advanced Materials, 2015).", "Measured: band gap 0.4 eV.", "Measured: volume 26.59 Å³/atom (295 K, diffraction)."], "structure": {"cell": {"a": 4.095, "c": 22.098}, "sites": [["Tl", "3a", 0, 0, 0], ["Bi", "3b", 0, 0, 0.5], ["S", "6c", 0, 0, 0.2376]], "relaxed_in": "r²SCAN+rVV10", "before_relaxation": {"source": "a measured one from the Crystallography Open Database", "space_group": "R-3m", "cell": {"a": 4.104, "c": 21.872}, "sites": [["Tl", "3a", 0, 0, 0], ["Bi", "3b", 0, 0, 0.5], ["S", "6c", 0, 0, 0.2376]]}}, "notes_on_the_results": {"notes": ["With a gap as narrow as this crystal's, r²SCAN+rVV10 can put the wrong valley lowest, as it does in Ge.", "Through its 6 S, Tl shares edges with 6 Tl and 6 Bi, and corners with 6 Bi. Through its 6 S, Bi shares edges with 6 Tl and 6 Bi, and corners with 6 Tl.", "Learned potentials relaxed some other structures of this formula and put them higher, and DFT didn't calculate them. The nearest are in space groups P-1 and I4_1/amd, and are estimated to lie about 80 and 125 meV per atom higher.", "The relaxed crystal is itself among the listed phases, one from the Materials Project, and the Materials Project or the COD lists a sample in its space group.", "No moments survive from a start with parallel spins.", "The band gap is direct, at Γ."]}, "run_times": {"relaxation_and_ground_state": ["r²SCAN+rVV10 single point, 2 runs (4 atoms): 4 s (100 k-points, spin-polarised) and 4 s (108 k-points) on 4 vCPUs (Intel Xeon).", "r²SCAN+rVV10 relaxation, 2 runs (4 atoms): 6 s (196 k-points, 6 steps) and 8 s (392 k-points, 5 steps) on 4 vCPUs (Intel Xeon).", "r²SCAN+rVV10 single point with band energies, 2 runs (4 atoms, 256 k-points): 4 s (bands at 14 k-points) and 7 s (bands at 150 k-points) on 4 vCPUs (Intel Xeon).", "r²SCAN+rVV10+SOC single point with band energies (4 atoms, 108 k-points, bands at 8 k-points): 6 s on 4 vCPUs (Intel Xeon).", "r²SCAN+rVV10+SOC single point with band energies (4 atoms, 108 k-points, with a search for the band edges over many further k-points): 3 s on 16 vCPUs (AMD EPYC).", "Together these used 3.4 vCPU-minutes."]}}